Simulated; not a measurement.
{"formula": "MgO", "space_group": "P6_3/mmc", "property": "dielectric response", "method": {"name": "r²SCAN perturbation theory, at 0 K", "program": "dft", "known_error": "In our tests against measurements, in r²SCAN, electronic permittivities of main-group and closed-shell compounds were typically 4% too high (65 crystals), and static ones under 20 were 4% off (85, mostly measured at room temperature)."}, "notes": ["The indices and the reflectance, at normal incidence, hold well below the gap and above the vibrations, and the polarisability is by Clausius and Mossotti's relation. A single permittivity is a mean over directions, and the single index and the reflectance follow from the mean electronic permittivity. The principal indices are listed lowest first, and the birefringence is their spread.", "Tensors have x along a and y in the plane of a and b, and a Born tensor is that of the atom at its site's listed position, with a row for each direction of the field.", "The listed frequencies are harmonic, at Γ and transverse, with each degenerate set given once. Stability away from Γ wasn't calculated.", "The remaining notes are on the crystal's structure and ground state.", "The gap in r²SCAN is typically 20 to 30% too narrow, by our tests."], "values": {"static_permittivity": 6.88, "electronic_permittivity": 2.82, "ionic_permittivity": 4.06, "refractive_index": 1.68, "principal_refractive_indices": [1.679, 1.679, 1.683], "birefringence": 0.004, "reflectance_below_the_gap": 0.064, "electronic_polarisability_Å3_per_formula_unit": 1.99, "static_permittivity_tensor": [[5.68, 0, 0], [0, 5.68, 0], [0, 0, 9.28]], "electronic_permittivity_tensor": [[2.82, 0, 0], [0, 2.82, 0], [0, 0, 2.83]], "born_charges_e": [{"site": "Mg", "mean": 1.86, "tensor": [[1.78, 0, 0], [0, 1.78, 0], [0, 0, 2.01]]}, {"site": "O", "mean": -1.86, "tensor": [[-1.78, 0, 0], [0, -1.78, 0], [0, 0, -2.01]]}], "infrared_active_frequencies_cm-1": [382, 506], "permittivity_that_each_adds": [2.15, 1.91], "other_optical_frequencies_cm-1": [300, 417, 514, 553], "highest_polar_longitudinal_frequency_cm-1": 718}, "measured": ["Measured on MgO (Fm-3m): electronic permittivity 3.01.", "Measured on MgO (Fm-3m): electronic permittivity 2.95 (square of refractive index).", "Measured on MgO (rocksalt, Fm-3m): highest zone-centre phonon 401 cm⁻¹ (powder, IR absorption).", "Measured on MgO (rocksalt, Fm-3m): highest zone-centre phonon 396 cm⁻¹ (single crystal, 300 K, infrared spectroscopic ellipsometry).", "Measured on MgO (Fm-3m): refractive index 1.74 (mean index).", "Measured on MgO (Fm-3m): refractive index 1.74 (at 589 nm).", "Measured on MgO (Fm-3m): refractive index 1.715 (at 1529.52 nm, 296.45 K).", "Measured on MgO (periclase, Fm-3m): static permittivity 9.8.", "Measured on MgO (Fm-3m): static permittivity 9.65.", "Measured on MgO (Fm-3m): static permittivity 9.83.", "Measured on MgO (cubic, Fm-3m): zone-centre LO phonon 718 cm⁻¹ (298 K).", "Measured on MgO (rocksalt, Fm-3m): zone-centre LO phonon 707 cm⁻¹.", "Measured on MgO (Fm-3m): zone-centre LO phonon 740 cm⁻¹ (single crystal, derived from assignment of two-phonon Raman spectrum, second-order Raman)."], "structure": {"cell": {"a": 3.484, "c": 4.186}, "sites": [["Mg", "2c", "1/3", "2/3", 0.25], ["O", "2d", "1/3", "2/3", 0.75]], "relaxed_in": "r²SCAN", "starting_structure": "a calculated one from the Open Quantum Materials Database"}, "ground_state": {"method": "r²SCAN", "program": "dft", "energy_above_hull_meV_per_atom": 62, "magnetic_order": "none"}, "notes_on_the_results": {"notes": ["Of the 4.06 that the ions add to the mean permittivity, 2.15 comes from the vibration at 382 cm⁻¹ (kinetic energy 60% O and 40% Mg) and 1.91 from that at 506 cm⁻¹ (60% O and 40% Mg). The polar vibrations' mean frequency, weighted by what each adds and taken over inverse squares, is 427 cm⁻¹.", "The lowest optical vibration's kinetic energy is 75% Mg and 25% O, and the highest one's 100% O.", "The structure's symmetry forbids piezoelectricity.", "The remaining notes are on the crystal's structure and ground state.", "The crystal lies 62 meV per atom above another structure of this formula, a measured one (COD 9006768) in space group Fm-3m."]}, "run_times": {"this_property": ["r²SCAN DFPT Γ-point phonons, permittivity and Born charges with their ground state (4 atoms, 294 k-points, further k-points of its own for the field's response): 13 s on 4 vCPUs (Intel Xeon)."]}}